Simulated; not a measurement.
{"formula": "Y4ON3", "space_group": "Pm-3m", "property": "electric field gradients and quadrupole couplings", "method": {"name": "r²SCAN", "program": "dft", "known_error": "In our tests on 74 crystals, 83 quadrupole couplings of various elements lay typically 10% from the measured ones, and within 25% four times in five, though small ones can be far off."}, "notes": ["The gradients are for atoms at rest. Vzz is the tensor's principal value of largest size. A coupling is the size of eQVzz/h, for the isotope's tabulated quadrupole moment Q (Stone, IAEA, INDC(NDS)-0833, 2021). A site's number counts its element's sites in the structure's order."], "caution": "Some of these results are doubtful; see the notes after them.", "structure": {"cell": {"a": 4.864}, "sites": [["Y", "1a", 0, 0, 0], ["Y", "3c", 0, 0.5, 0.5], ["O", "1b", 0.5, 0.5, 0.5], ["N", "3d", 0.5, 0, 0]], "relaxed_in": "r²SCAN", "starting_structure": "a calculated one from the Open Quantum Materials Database"}, "values": {"sites": {"Y1": {"Vzz_1e21_V_per_m2": 0.0}, "Y2": {"Vzz_1e21_V_per_m2": 11.1, "asymmetry": 0.0}, "O": {"Vzz_1e21_V_per_m2": 0.0}, "N": {"Vzz_1e21_V_per_m2": -0.63, "asymmetry": 0.0, "Vzz_axis": "along ⟨100⟩ (towards a neighbouring Y)", "isotope": "14N", "quadrupole_coupling_size_MHz": 0.312, "highest_NQR_line_MHz": 0.234}}}, "ground_state": {"method": "r²SCAN", "program": "dft", "energy_above_hull_meV_per_atom": 14, "magnetic_order": "none"}, "notes_on_the_results": {"notes": ["Among the atoms of N, Vzz lies along 3 different directions.", "By Löwdin's projections, N's p orbital along the axis of Vzz holds 1.44 electrons, and the two across it 1.42 each on average. These counts move charge from anions to cations, so they compare only between sites with like neighbours, and to about 0.03 electron. In our tests an imbalance of under 0.2 electron followed the gradient poorly.", "At Y2, a coarser mesh of k-points may change the gradient by up to a quarter, or by 0.04 × 10²¹ V/m² where it is small."]}, "run_times": {"this_property": ["r²SCAN single point with electric field gradients, 2 runs (8 atoms): 13 s (13×13×13 k-mesh) and 14 s (3,456 k-points) on 4 vCPUs (AMD EPYC).", "r²SCAN single point (8 atoms, 686 k-points): 9 s on 4 vCPUs (AMD EPYC).", "Together these used 2.4 vCPU-minutes."]}}